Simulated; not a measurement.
{"material": "amorphous Ti₀.₇Si₀.₃O₁.₂₂N₀.₅₂ on 4H-SiC", "family": "amorphous insulators on GaN and silicon carbide", "design": {"channel": "4H-SiC", "host": "Ti", "guest": "Si", "share": 0.3, "nitrogen": 0.3}, "what": "one periodic stack of amorphous Ti₀.₇Si₀.₃O₁.₂₂N₀.₅₂ and 4H-SiC(0001), with two interfaces", "formula": "Ti28C120H24N24O56Si132", "method": "Quenched from the melt with the learned potential PET-MAD, and partly relaxed in r²SCAN with the channel's inner planes held. The barriers use this stack's line-up, HSE06 edges for the channel, and dielectric-dependent PBE0 edges for the vibrating glass. The channel is two mirrored halves, whose backs are capped with hydrogen and face each other across a gap.", "check_against_measurements": {"summary": "Barriers for holes were compared with 18 photoemission values from three groups, mostly of simple oxides on GaN. A change of insulator within one group's values was 0.63 eV off, against 1.03 eV for predicting no change, but among the metal oxides alone it was hardly better than predicting no change. Barriers for electrons failed the same check (1.6 eV off, no better than no change), and oxynitrides, the interface's own dipole and the other properties are unchecked.", "properties": {"barrier for holes": {"bar": "missed, with an error in a change of 0.63 eV, where 0.5 was allowed and predicting no change gives 1.03", "least_change_taken_as_resolved": "0.65 eV"}}, "failed": {"barrier for electrons": "an error in a change of 1.63 eV, against a bar of 0.50 and 1.60 for predicting no change"}}, "known_limit": "Against 12 measured cases on GaN and SiC, ten of this method's conduction edges were within about 0.8 eV, as often high as low. MgO's was about 3 eV too low, and that of an oxide of Al and Ti 1.5 eV too high. So a change in the barrier for electrons between insulators was no better than predicting none.", "caveats": ["By our own rule, a cell is partly crystallised if its cations' strongest Bragg peak is over half a perfect crystal's. Glassy ones have 0.15 to 0.4 of it, and some lie between.", "The hybrid's gaps of these glasses can miss those of real films by about 2 eV either way. Silica's is 9.9 eV against a measured 8.9 (Afanas'ev and Stesmans, 2000), and MgO's barriers on GaN are 2.3 eV for holes and 0.1 for electrons, against a measured 1.2 and 2.8 (Supardan and colleagues, 2019)."], "quench_ps": 13.8, "partly_crystallised": false, "strongest_bragg_peak_of_the_cations": 0.264, "barriers_ev": {"electrons": -0.459, "holes": 1.234}, "r2scan_gap_at_one_k_point_ev": 1.789, "largest_force_left_ev_angstrom": 0.191, "structure_from_learned_potential": {"lattice_angstrom": [[9.228, 5.328, 0.0], [-9.228, 5.328, 0.0], [0.0, 0.0, 45.513]], "sites_fractional": [["Si", 0.0052, 0.501, 0.6036], ["Si", 0.1673, 0.8356, 0.6026], ["Si", 0.0019, 0.0002, 0.6031], ["Si", 0.1624, 0.33, 0.5998], ["Si", 0.3344, 0.6669, 0.6029], ["Si", 0.3354, 0.1719, 0.6027], ["Si", 0.5059, 0.5031, 0.6018], ["Si", 0.6712, 0.8377, 0.603], ["Si", 0.4991, 0.0002, 0.6008], ["Si", 0.6665, 0.3322, 0.6016], ["Si", 0.8376, 0.6694, 0.6027], ["Si", 0.8299, 0.1667, 0.6015], ["C", 0.168, 0.6682, 0.5886], ["C", 0.3329, 0.0033, 0.5885], ["C", 0.1672, 0.1655, 0.5882], ["C", 0.3346, 0.4994, 0.5889], ["C", 0.5014, 0.8326, 0.5886], ["C", 0.5022, 0.3351, 0.5881], ["C", 0.6704, 0.6701, 0.5889], ["C", 0.8367, 0.0033, 0.5887], ["C", 0.666, 0.1671, 0.587], ["C", 0.8356, 0.5003, 0.59], ["C", 0.0012, 0.8349, 0.5882], ["C", 0.997, 0.3331, 0.5877], ["Si", 0.1668, 0.667, 0.5472], ["Si", 0.3329, 0.0006, 0.547], ["Si", 0.1666, 0.1657, 0.5467], ["Si", 0.3338, 0.5003, 0.547], ["Si", 0.5001, 0.8329, 0.5471], ["Si", 0.5002, 0.3333, 0.5467], ["Si", 0.6675, 0.6676, 0.5471], ["Si", 0.834, 0.0006, 0.547], ["Si", 0.6666, 0.1667, 0.5462], ["Si", 0.8341, 0.5002, 0.5474], ["Si", 0.0001, 0.8337, 0.547], ["Si", 0.9989, 0.3333, 0.5465], ["C", 0.1667, 0.5, 0.5331], ["C", 0.3333, 0.8333, 0.5331], ["C", 0.1667, 1.0, 0.5331], ["C", 0.3333, 0.3333, 0.5331], ["C", 0.5, 0.6667, 0.5331], ["C", 0.5, 0.1667, 0.5331], ["C", 0.6667, 0.5, 0.5331], ["C", 0.8333, 0.8333, 0.5331], ["C", 0.6667, 1.0, 0.5331], ["C", 0.8333, 0.3333, 0.5331], ["C", 0.0, 0.6667, 0.5331], ["C", 0.0, 0.1667, 0.5331], ["Si", 0.1667, 0.5, 0.4915], ["Si", 0.3333, 0.8333, 0.4915], ["Si", 0.1667, 1.0, 0.4915], ["Si", 0.3333, 0.3333, 0.4915], ["Si", 0.5, 0.6667, 0.4915], ["Si", 0.5, 0.1667, 0.4915], ["Si", 0.6667, 0.5, 0.4915], ["Si", 0.8333, 0.8333, 0.4915], ["Si", 0.6667, 1.0, 0.4915], ["Si", 0.8333, 0.3333, 0.4915], ["Si", 0.0, 0.6667, 0.4915], ["Si", 0.0, 0.1667, 0.4915], ["C", 0.1667, 0.6667, 0.4776], ["C", 0.3333, 0.0, 0.4776], ["C", 0.1667, 0.1667, 0.4776], ["C", 0.3333, 0.5, 0.4776], ["C", 0.5, 0.8333, 0.4776], ["C", 0.5, 0.3333, 0.4776], ["C", 0.6667, 0.6667, 0.4776], ["C", 0.8333, 0.0, 0.4776], ["C", 0.6667, 0.1667, 0.4776], ["C", 0.8333, 0.5, 0.4776], ["C", 0.0, 0.8333, 0.4776], ["C", 0.0, 0.3333, 0.4776], ["Si", 0.1667, 0.6667, 0.4361], ["Si", 0.3333, 0.0, 0.4361], ["Si", 0.1667, 0.1667, 0.4361], ["Si", 0.3333, 0.5, 0.4361], ["Si", 0.5, 0.8333, 0.4361], ["Si", 0.5, 0.3333, 0.4361], ["Si", 0.6667, 0.6667, 0.4361], ["Si", 0.8333, 0.0, 0.4361], ["Si", 0.6667, 0.1667, 0.4361], ["Si", 0.8333, 0.5, 0.4361], ["Si", 0.0, 0.8333, 0.4361], ["Si", 0.0, 0.3333, 0.4361], ["C", 1.0, 0.5, 0.4224], ["C", 0.1667, 0.8333, 0.4224], ["C", 0.0, 0.0, 0.4224], ["C", 0.1667, 0.3333, 0.4224], ["C", 0.3333, 0.6667, 0.4224], ["C", 0.3333, 0.1667, 0.4224], ["C", 0.5, 0.5, 0.4224], ["C", 0.6667, 0.8333, 0.4224], ["C", 0.5, 1.0, 0.4224], ["C", 0.6667, 0.3333, 0.4224], ["C", 0.8333, 0.6667, 0.4224], ["C", 0.8333, 0.1667, 0.4224], ["Si", 1.0, 0.5, 0.3808], ["Si", 0.1667, 0.8333, 0.3808], ["Si", 0.0, 0.0, 0.3808], ["Si", 0.1667, 0.3333, 0.3808], ["Si", 0.3333, 0.6667, 0.3808], ["Si", 0.3333, 0.1667, 0.3808], ["Si", 0.5, 0.5, 0.3808], ["Si", 0.6667, 0.8333, 0.3808], ["Si", 0.5, 1.0, 0.3808], ["Si", 0.6667, 0.3333, 0.3808], ["Si", 0.8333, 0.6667, 0.3808], ["Si", 0.8333, 0.1667, 0.3808], ["C", 0.1667, 0.6667, 0.367], ["C", 0.3333, 0.0, 0.367], ["C", 0.1667, 0.1667, 0.367], ["C", 0.3333, 0.5, 0.367], ["C", 0.5, 0.8333, 0.367], ["C", 0.5, 0.3333, 0.367], ["C", 0.6667, 0.6667, 0.367], ["C", 0.8333, 0.0, 0.367], ["C", 0.6667, 0.1667, 0.367], ["C", 0.8333, 0.5, 0.367], ["C", 0.0, 0.8333, 0.367], ["C", 0.0, 0.3333, 0.367], ["H", 0.1667, 0.6667, 0.3435], ["H", 0.3333, 0.0, 0.3435], ["H", 0.1667, 0.1667, 0.3435], ["H", 0.3333, 0.5, 0.3435], ["H", 0.5, 0.8333, 0.3435], ["H", 0.5, 0.3333, 0.3435], ["H", 0.6667, 0.6667, 0.3435], ["H", 0.8333, 0.0, 0.3435], ["H", 0.6667, 0.1667, 0.3435], ["H", 0.8333, 0.5, 0.3435], ["H", 0.0, 0.8333, 0.3435], ["H", 0.0, 0.3333, 0.3435], ["Si", 0.9946, 0.5075, 0.9993], ["Si", 0.1662, 0.8394, 0.0014], ["Si", 0.9973, 0.008, 0.9979], ["Si", 0.1634, 0.3351, 0.9993], ["Si", 0.3236, 0.6685, 0.9999], ["Si", 0.338, 0.1706, 0.0013], ["Si", 0.493, 0.5062, 0.9989], ["Si", 0.6623, 0.8442, 0.9993], ["Si", 0.4992, 0.0056, 0.0], ["Si", 0.668, 0.3401, 0.0006], ["Si", 0.8291, 0.673, 0.0005], ["Si", 0.8334, 0.1713, 0.9978], ["C", 0.1613, 0.67, 0.0147], ["C", 0.3336, 0.0036, 0.0147], ["C", 0.1673, 0.1705, 0.0135], ["C", 0.328, 0.5029, 0.0138], ["C", 0.4935, 0.8357, 0.0134], ["C", 0.5011, 0.3416, 0.0133], ["C", 0.6617, 0.6734, 0.0132], ["C", 0.8319, 0.0063, 0.0132], ["C", 0.6677, 0.1719, 0.0132], ["C", 0.8316, 0.5063, 0.0148], ["C", 0.9979, 0.8404, 0.0128], ["C", 0.9975, 0.3387, 0.012], ["Si", 0.1656, 0.6667, 0.0556], ["Si", 0.3335, 0.0003, 0.0558], ["Si", 0.1664, 0.1672, 0.055], ["Si", 0.3325, 0.5004, 0.0552], ["Si", 0.4988, 0.8334, 0.055], ["Si", 0.5004, 0.3354, 0.0552], ["Si", 0.6655, 0.6677, 0.0549], ["Si", 0.8333, 0.0012, 0.0548], ["Si", 0.6674, 0.1675, 0.055], ["Si", 0.8334, 0.5011, 0.0556], ["Si", 0.9995, 0.8349, 0.0549], ["Si", 0.9994, 0.3342, 0.0545], ["C", 0.1667, 0.5, 0.069], ["C", 0.3333, 0.8333, 0.069], ["C", 0.1667, 1.0, 0.069], ["C", 0.3333, 0.3333, 0.069], ["C", 0.5, 0.6667, 0.069], ["C", 0.5, 0.1667, 0.069], ["C", 0.6667, 0.5, 0.069], ["C", 0.8333, 0.8333, 0.069], ["C", 0.6667, 1.0, 0.069], ["C", 0.8333, 0.3333, 0.069], ["C", 0.0, 0.6667, 0.069], ["C", 0.0, 0.1667, 0.069], ["Si", 0.1667, 0.5, 0.1106], ["Si", 0.3333, 0.8333, 0.1106], ["Si", 0.1667, 1.0, 0.1106], ["Si", 0.3333, 0.3333, 0.1106], ["Si", 0.5, 0.6667, 0.1106], ["Si", 0.5, 0.1667, 0.1106], ["Si", 0.6667, 0.5, 0.1106], ["Si", 0.8333, 0.8333, 0.1106], ["Si", 0.6667, 1.0, 0.1106], ["Si", 0.8333, 0.3333, 0.1106], ["Si", 0.0, 0.6667, 0.1106], ["Si", 0.0, 0.1667, 0.1106], ["C", 0.1667, 0.6667, 0.1245], ["C", 0.3333, 0.0, 0.1245], ["C", 0.1667, 0.1667, 0.1245], ["C", 0.3333, 0.5, 0.1245], ["C", 0.5, 0.8333, 0.1245], ["C", 0.5, 0.3333, 0.1245], ["C", 0.6667, 0.6667, 0.1245], ["C", 0.8333, 0.0, 0.1245], ["C", 0.6667, 0.1667, 0.1245], ["C", 0.8333, 0.5, 0.1245], ["C", 0.0, 0.8333, 0.1245], ["C", 0.0, 0.3333, 0.1245], ["Si", 0.1667, 0.6667, 0.166], ["Si", 0.3333, 0.0, 0.166], ["Si", 0.1667, 0.1667, 0.166], ["Si", 0.3333, 0.5, 0.166], ["Si", 0.5, 0.8333, 0.166], ["Si", 0.5, 0.3333, 0.166], ["Si", 0.6667, 0.6667, 0.166], ["Si", 0.8333, 0.0, 0.166], ["Si", 0.6667, 0.1667, 0.166], ["Si", 0.8333, 0.5, 0.166], ["Si", 0.0, 0.8333, 0.166], ["Si", 0.0, 0.3333, 0.166], ["C", 1.0, 0.5, 0.1797], ["C", 0.1667, 0.8333, 0.1797], ["C", 0.0, 0.0, 0.1797], ["C", 0.1667, 0.3333, 0.1797], ["C", 0.3333, 0.6667, 0.1797], ["C", 0.3333, 0.1667, 0.1797], ["C", 0.5, 0.5, 0.1797], ["C", 0.6667, 0.8333, 0.1797], ["C", 0.5, 1.0, 0.1797], ["C", 0.6667, 0.3333, 0.1797], ["C", 0.8333, 0.6667, 0.1797], ["C", 0.8333, 0.1667, 0.1797], ["Si", 1.0, 0.5, 0.2213], ["Si", 0.1667, 0.8333, 0.2213], ["Si", 0.0, 0.0, 0.2213], ["Si", 0.1667, 0.3333, 0.2213], ["Si", 0.3333, 0.6667, 0.2213], ["Si", 0.3333, 0.1667, 0.2213], ["Si", 0.5, 0.5, 0.2213], ["Si", 0.6667, 0.8333, 0.2213], ["Si", 0.5, 1.0, 0.2213], ["Si", 0.6667, 0.3333, 0.2213], ["Si", 0.8333, 0.6667, 0.2213], ["Si", 0.8333, 0.1667, 0.2213], ["C", 0.1667, 0.6667, 0.2351], ["C", 0.3333, 0.0, 0.2351], ["C", 0.1667, 0.1667, 0.2351], ["C", 0.3333, 0.5, 0.2351], ["C", 0.5, 0.8333, 0.2351], ["C", 0.5, 0.3333, 0.2351], ["C", 0.6667, 0.6667, 0.2351], ["C", 0.8333, 0.0, 0.2351], ["C", 0.6667, 0.1667, 0.2351], ["C", 0.8333, 0.5, 0.2351], ["C", 0.0, 0.8333, 0.2351], ["C", 0.0, 0.3333, 0.2351], ["H", 0.1667, 0.6667, 0.2587], ["H", 0.3333, 0.0, 0.2587], ["H", 0.1667, 0.1667, 0.2587], ["H", 0.3333, 0.5, 0.2587], ["H", 0.5, 0.8333, 0.2587], ["H", 0.5, 0.3333, 0.2587], ["H", 0.6667, 0.6667, 0.2587], ["H", 0.8333, 0.0, 0.2587], ["H", 0.6667, 0.1667, 0.2587], ["H", 0.8333, 0.5, 0.2587], ["H", 0.0, 0.8333, 0.2587], ["H", 0.0, 0.3333, 0.2587], ["N", 0.168, 0.8413, 0.6405], ["O", 0.0437, 0.7733, 0.698], ["O", 0.1798, 0.1235, 0.8438], ["N", 0.3915, 0.901, 0.695], ["O", 0.842, 0.1701, 0.9612], ["O", 0.4064, 0.8552, 0.8474], ["Si", 0.64, 0.4505, 0.7302], ["N", 0.0043, 0.7467, 0.8543], ["N", 0.2348, 0.9674, 0.8792], ["N", 0.0097, 0.0352, 0.9605], ["Si", 0.3085, 0.504, 0.9481], ["N", 0.776, 0.4884, 0.8023], ["Ti", 0.1067, 0.3749, 0.7654], ["O", 0.31, 0.0136, 0.8089], ["N", 0.6679, 0.9272, 0.6985], ["Ti", 0.6933, 0.0562, 0.7724], ["Si", 0.5622, 0.0059, 0.7052], ["O", 0.5785, 0.0481, 0.7399], ["Si", 0.1498, 0.68, 0.9497], ["Ti", 0.6222, 0.9494, 0.8361], ["Ti", 0.8183, 0.2568, 0.8822], ["O", 0.3395, 0.2014, 0.639], ["O", 0.6376, 0.1991, 0.784], ["N", 0.3259, 0.6611, 0.6409], ["O", 0.7778, 0.9896, 0.8035], ["O", 0.0265, 0.4922, 0.6392], ["N", 0.5253, 0.9389, 0.7963], ["N", 0.3712, 0.6346, 0.8124], ["O", 0.2983, 0.3826, 0.6753], ["Ti", 0.1265, 0.1735, 0.6658], ["O", 0.2976, 0.5087, 0.9127], ["O", 0.1762, 0.8295, 0.9656], ["O", 0.5281, 0.5022, 0.6377], ["N", 0.1404, 0.1641, 0.9097], ["O", 0.2016, 0.5383, 0.6984], ["O", 0.8749, 0.8883, 0.7476], ["Ti", 0.9651, 0.1707, 0.9295], ["Si", 0.7592, 0.8583, 0.8913], ["Ti", 0.3208, 0.8237, 0.8877], ["O", 0.7423, 0.6233, 0.7221], ["O", 0.3512, 0.1665, 0.9657], ["O", 0.6098, 0.8261, 0.7563], ["Si", 0.653, 0.1613, 0.6513], ["O", 0.5119, 0.0157, 0.9645], ["Ti", 0.852, 0.5617, 0.8419], ["N", 0.2827, 0.6419, 0.962], ["O", 0.8892, 0.2416, 0.7668], ["O", 0.6515, 0.1614, 0.6865], ["Ti", 0.6548, 0.6928, 0.9486], ["Ti", 0.9367, 0.7695, 0.728], ["O", 0.2108, 0.1148, 0.6956], ["Si", 0.2795, 0.6914, 0.8348], ["Ti", 0.6695, 0.782, 0.7199], ["Ti", 0.1502, 0.9475, 0.8347], ["O", 0.9985, 0.9051, 0.8079], ["O", 0.7606, 0.4042, 0.7383], ["Si", 0.8151, 0.5098, 0.9498], ["Si", 0.628, 0.5084, 0.7946], ["O", 0.0183, 0.7399, 0.7612], ["N", 0.0108, 0.3216, 0.8983], ["Ti", 0.4155, 0.033, 0.7781], ["Ti", 0.1942, 0.1628, 0.9486], ["O", 0.8498, 0.8429, 0.6904], ["Ti", 0.815, 0.9679, 0.669], ["Ti", 0.1849, 0.4956, 0.6587], ["Ti", 0.05, 0.8127, 0.8914], ["Ti", 0.3169, 0.4336, 0.8227], ["Ti", 0.3252, 0.2297, 0.7245], ["N", 0.5097, 0.35, 0.7054], ["O", 0.7694, 0.5025, 0.915], ["O", 0.6918, 0.5552, 0.8589], ["O", 0.457, 0.3249, 0.8905], ["N", 0.174, 0.3351, 0.9605], ["O", 0.7129, 0.1208, 0.8512], ["O", 0.2955, 0.58, 0.7533], ["N", 0.4766, 0.8829, 0.909], ["O", 0.6921, 0.8545, 0.6384], ["O", 0.7998, 0.1593, 0.638], ["Si", 0.1246, 0.6937, 0.7776], ["O", 0.6907, 0.3588, 0.9648], ["O", 0.3499, 0.1229, 0.7519], ["O", 0.8578, 0.6801, 0.6386], ["O", 0.793, 0.0065, 0.9095], ["O", 0.4853, 0.62, 0.7124], ["O", 0.2908, 0.8129, 0.766], ["O", 0.0391, 0.5167, 0.7722], ["O", 0.9716, 0.1523, 0.6834], ["O", 0.6923, 0.854, 0.8593], ["O", 0.9098, 0.8611, 0.8952], ["O", 0.657, 0.3087, 0.6381], ["Ti", 0.3438, 0.8495, 0.6585], ["O", 0.2522, 0.3819, 0.862], ["Ti", 0.6179, 0.4972, 0.894], ["Ti", 0.0054, 0.8216, 0.6604], ["N", 0.0071, 0.0, 0.6417], ["O", 0.1556, 0.7066, 0.8136], ["O", 0.1432, 0.7195, 0.9149], ["O", 0.2382, 0.3515, 0.7328], ["N", 0.9842, 0.5344, 0.9606], ["Ti", 0.8396, 0.8679, 0.7889], ["Si", 0.3147, 0.5261, 0.7207], ["Si", 0.1836, 0.4544, 0.8848], ["O", 0.856, 0.4185, 0.8612], ["O", 0.643, 0.6939, 0.9065], ["O", 0.6947, 0.6841, 0.7959], ["N", 0.6567, 0.8537, 0.9615], ["N", 0.4738, 0.5252, 0.9605], ["N", 0.2156, 0.6116, 0.8674], ["Ti", 0.8096, 0.3714, 0.7742], ["O", 0.1385, 0.3177, 0.6354], ["N", 0.1657, 0.3344, 0.797], ["Ti", 0.4475, 0.3601, 0.6648], ["O", 0.6954, 0.1878, 0.9118], ["Ti", 0.2639, 0.1757, 0.8808], ["Ti", 0.4325, 0.7503, 0.777], ["Ti", 0.6195, 0.0073, 0.9342], ["N", 0.8068, 0.6568, 0.9628], ["N", 0.5054, 0.0107, 0.6381], ["O", 0.4816, 0.427, 0.8144], ["O", 0.5616, 0.4493, 0.7613]]}, "structure_after_r2scan": {"lattice_angstrom": [[9.228, 5.328, 0.0], [-9.228, 5.328, 0.0], [0.0, 0.0, 45.513]], "sites_fractional": [["Si", 0.0037, 0.499, 0.6035], ["Si", 0.1677, 0.8335, 0.6026], ["Si", 0.0012, 0.9971, 0.6031], ["Si", 0.1638, 0.3287, 0.6007], ["Si", 0.3332, 0.6639, 0.6032], ["Si", 0.3355, 0.1698, 0.6025], ["Si", 0.5062, 0.5007, 0.6025], ["Si", 0.6711, 0.8357, 0.6032], ["Si", 0.4997, 0.9985, 0.6009], ["Si", 0.6662, 0.3293, 0.6023], ["Si", 0.8384, 0.6675, 0.603], ["Si", 0.8306, 0.1651, 0.6015], ["C", 0.1676, 0.6661, 0.5887], ["C", 0.3335, 0.0017, 0.5886], ["C", 0.1671, 0.1643, 0.5885], ["C", 0.3351, 0.4974, 0.5893], ["C", 0.5009, 0.8306, 0.5889], ["C", 0.5027, 0.3334, 0.5884], ["C", 0.6705, 0.668, 0.5893], ["C", 0.8364, 0.0014, 0.5887], ["C", 0.6665, 0.1659, 0.5872], ["C", 0.8344, 0.4976, 0.5902], ["C", 0.0015, 0.8329, 0.5881], ["C", 0.9985, 0.3316, 0.5882], ["Si", 0.1667, 0.6666, 0.5472], ["Si", 0.3329, 0.0004, 0.547], ["Si", 0.1664, 0.1656, 0.5468], ["Si", 0.334, 0.4999, 0.5472], ["Si", 0.4999, 0.8323, 0.5472], ["Si", 0.5005, 0.3331, 0.5468], ["Si", 0.6675, 0.6671, 0.5473], ["Si", 0.8341, 0.0003, 0.5471], ["Si", 0.6665, 0.1666, 0.5463], ["Si", 0.8336, 0.4995, 0.5475], ["Si", 0.0002, 0.8333, 0.5469], ["Si", 0.9993, 0.333, 0.5468], ["C", 0.1667, 0.5, 0.5331], ["C", 0.3333, 0.8333, 0.5331], ["C", 0.1667, 1.0, 0.5331], ["C", 0.3333, 0.3333, 0.5331], ["C", 0.5, 0.6667, 0.5331], ["C", 0.5, 0.1667, 0.5331], ["C", 0.6667, 0.5, 0.5331], ["C", 0.8333, 0.8333, 0.5331], ["C", 0.6667, 1.0, 0.5331], ["C", 0.8333, 0.3333, 0.5331], ["C", 0.0, 0.6667, 0.5331], ["C", 0.0, 0.1667, 0.5331], ["Si", 0.1667, 0.5, 0.4915], ["Si", 0.3333, 0.8333, 0.4915], ["Si", 0.1667, 1.0, 0.4915], ["Si", 0.3333, 0.3333, 0.4915], ["Si", 0.5, 0.6667, 0.4915], ["Si", 0.5, 0.1667, 0.4915], ["Si", 0.6667, 0.5, 0.4915], ["Si", 0.8333, 0.8333, 0.4915], ["Si", 0.6667, 1.0, 0.4915], ["Si", 0.8333, 0.3333, 0.4915], ["Si", 0.0, 0.6667, 0.4915], ["Si", 0.0, 0.1667, 0.4915], ["C", 0.1667, 0.6667, 0.4776], ["C", 0.3333, 0.0, 0.4776], ["C", 0.1667, 0.1667, 0.4776], ["C", 0.3333, 0.5, 0.4776], ["C", 0.5, 0.8333, 0.4776], ["C", 0.5, 0.3333, 0.4776], ["C", 0.6667, 0.6667, 0.4776], ["C", 0.8333, 0.0, 0.4776], ["C", 0.6667, 0.1667, 0.4776], ["C", 0.8333, 0.5, 0.4776], ["C", 0.0, 0.8333, 0.4776], ["C", 0.0, 0.3333, 0.4776], ["Si", 0.1667, 0.6667, 0.4361], ["Si", 0.3333, 0.0, 0.4361], ["Si", 0.1667, 0.1667, 0.4361], ["Si", 0.3333, 0.5, 0.4361], ["Si", 0.5, 0.8333, 0.4361], ["Si", 0.5, 0.3333, 0.4361], ["Si", 0.6667, 0.6667, 0.4361], ["Si", 0.8333, 0.0, 0.4361], ["Si", 0.6667, 0.1667, 0.4361], ["Si", 0.8333, 0.5, 0.4361], ["Si", 0.0, 0.8333, 0.4361], ["Si", 0.0, 0.3333, 0.4361], ["C", 1.0, 0.5, 0.4224], ["C", 0.1667, 0.8333, 0.4224], ["C", 0.0, 0.0, 0.4224], ["C", 0.1667, 0.3333, 0.4224], ["C", 0.3333, 0.6667, 0.4224], ["C", 0.3333, 0.1667, 0.4224], ["C", 0.5, 0.5, 0.4224], ["C", 0.6667, 0.8333, 0.4224], ["C", 0.5, 1.0, 0.4224], ["C", 0.6667, 0.3333, 0.4224], ["C", 0.8333, 0.6667, 0.4224], ["C", 0.8333, 0.1667, 0.4224], ["Si", 1.0, 0.5, 0.3808], ["Si", 0.1667, 0.8333, 0.3808], ["Si", 0.0, 0.0, 0.3808], ["Si", 0.1667, 0.3333, 0.3808], ["Si", 0.3333, 0.6667, 0.3808], ["Si", 0.3333, 0.1667, 0.3808], ["Si", 0.5, 0.5, 0.3808], ["Si", 0.6667, 0.8333, 0.3808], ["Si", 0.5, 1.0, 0.3808], ["Si", 0.6667, 0.3333, 0.3808], ["Si", 0.8333, 0.6667, 0.3808], ["Si", 0.8333, 0.1667, 0.3808], ["C", 0.1667, 0.6667, 0.367], ["C", 0.3333, 0.0, 0.367], ["C", 0.1667, 0.1667, 0.367], ["C", 0.3333, 0.5, 0.367], ["C", 0.5, 0.8333, 0.367], ["C", 0.5, 0.3333, 0.367], ["C", 0.6667, 0.6667, 0.367], ["C", 0.8333, 0.0, 0.367], ["C", 0.6667, 0.1667, 0.367], ["C", 0.8333, 0.5, 0.367], ["C", 0.0, 0.8333, 0.367], ["C", 0.0, 0.3333, 0.367], ["H", 0.1667, 0.6667, 0.3435], ["H", 0.3333, 0.0, 0.3435], ["H", 0.1667, 0.1667, 0.3435], ["H", 0.3333, 0.5, 0.3435], ["H", 0.5, 0.8333, 0.3435], ["H", 0.5, 0.3333, 0.3435], ["H", 0.6667, 0.6667, 0.3435], ["H", 0.8333, 0.0, 0.3435], ["H", 0.6667, 0.1667, 0.3435], ["H", 0.8333, 0.5, 0.3435], ["H", 0.0, 0.8333, 0.3435], ["H", 0.0, 0.3333, 0.3435], ["Si", 0.9952, 0.5024, 0.9995], ["Si", 0.167, 0.8335, 0.0007], ["Si", 0.9978, 0.0026, 0.998], ["Si", 0.1645, 0.33, 0.9994], ["Si", 0.3246, 0.6628, 0.9998], ["Si", 0.3387, 0.1657, 0.0015], ["Si", 0.4933, 0.5009, 0.9992], ["Si", 0.6625, 0.8379, 0.9994], ["Si", 0.4997, 0.0, 0.9995], ["Si", 0.668, 0.335, 0.0005], ["Si", 0.8288, 0.6667, 0.0003], ["Si", 0.8334, 0.1655, 0.9979], ["C", 0.1624, 0.6658, 0.0146], ["C", 0.3339, 0.9985, 0.0143], ["C", 0.1673, 0.1655, 0.0136], ["C", 0.3284, 0.4985, 0.014], ["C", 0.4941, 0.8312, 0.0133], ["C", 0.5015, 0.3369, 0.0133], ["C", 0.6625, 0.6686, 0.0133], ["C", 0.8321, 0.0013, 0.0132], ["C", 0.6674, 0.167, 0.0128], ["C", 0.8316, 0.5013, 0.0148], ["C", 0.9986, 0.8351, 0.0123], ["C", 0.9979, 0.3339, 0.0119], ["Si", 0.1658, 0.6661, 0.0556], ["Si", 0.3335, 0.9992, 0.0555], ["Si", 0.1665, 0.1662, 0.0551], ["Si", 0.3324, 0.4996, 0.0553], ["Si", 0.4986, 0.8326, 0.0549], ["Si", 0.5006, 0.3346, 0.0552], ["Si", 0.6655, 0.667, 0.055], ["Si", 0.8333, 0.0003, 0.0548], ["Si", 0.6673, 0.1665, 0.0548], ["Si", 0.8334, 0.5004, 0.0556], ["Si", 0.9997, 0.834, 0.0547], ["Si", 0.9994, 0.3333, 0.0545], ["C", 0.1667, 0.5, 0.069], ["C", 0.3333, 0.8333, 0.069], ["C", 0.1667, 1.0, 0.069], ["C", 0.3333, 0.3333, 0.069], ["C", 0.5, 0.6667, 0.069], ["C", 0.5, 0.1667, 0.069], ["C", 0.6667, 0.5, 0.069], ["C", 0.8333, 0.8333, 0.069], ["C", 0.6667, 1.0, 0.069], ["C", 0.8333, 0.3333, 0.069], ["C", 0.0, 0.6667, 0.069], ["C", 0.0, 0.1667, 0.069], ["Si", 0.1667, 0.5, 0.1106], ["Si", 0.3333, 0.8333, 0.1106], ["Si", 0.1667, 1.0, 0.1106], ["Si", 0.3333, 0.3333, 0.1106], ["Si", 0.5, 0.6667, 0.1106], ["Si", 0.5, 0.1667, 0.1106], ["Si", 0.6667, 0.5, 0.1106], ["Si", 0.8333, 0.8333, 0.1106], ["Si", 0.6667, 1.0, 0.1106], ["Si", 0.8333, 0.3333, 0.1106], ["Si", 0.0, 0.6667, 0.1106], ["Si", 0.0, 0.1667, 0.1106], ["C", 0.1667, 0.6667, 0.1245], ["C", 0.3333, 0.0, 0.1245], ["C", 0.1667, 0.1667, 0.1245], ["C", 0.3333, 0.5, 0.1245], ["C", 0.5, 0.8333, 0.1245], ["C", 0.5, 0.3333, 0.1245], ["C", 0.6667, 0.6667, 0.1245], ["C", 0.8333, 0.0, 0.1245], ["C", 0.6667, 0.1667, 0.1245], ["C", 0.8333, 0.5, 0.1245], ["C", 0.0, 0.8333, 0.1245], ["C", 0.0, 0.3333, 0.1245], ["Si", 0.1667, 0.6667, 0.166], ["Si", 0.3333, 0.0, 0.166], ["Si", 0.1667, 0.1667, 0.166], ["Si", 0.3333, 0.5, 0.166], ["Si", 0.5, 0.8333, 0.166], ["Si", 0.5, 0.3333, 0.166], ["Si", 0.6667, 0.6667, 0.166], ["Si", 0.8333, 0.0, 0.166], ["Si", 0.6667, 0.1667, 0.166], ["Si", 0.8333, 0.5, 0.166], ["Si", 0.0, 0.8333, 0.166], ["Si", 0.0, 0.3333, 0.166], ["C", 1.0, 0.5, 0.1797], ["C", 0.1667, 0.8333, 0.1797], ["C", 0.0, 0.0, 0.1797], ["C", 0.1667, 0.3333, 0.1797], ["C", 0.3333, 0.6667, 0.1797], ["C", 0.3333, 0.1667, 0.1797], ["C", 0.5, 0.5, 0.1797], ["C", 0.6667, 0.8333, 0.1797], ["C", 0.5, 1.0, 0.1797], ["C", 0.6667, 0.3333, 0.1797], ["C", 0.8333, 0.6667, 0.1797], ["C", 0.8333, 0.1667, 0.1797], ["Si", 1.0, 0.5, 0.2213], ["Si", 0.1667, 0.8333, 0.2213], ["Si", 0.0, 0.0, 0.2213], ["Si", 0.1667, 0.3333, 0.2213], ["Si", 0.3333, 0.6667, 0.2213], ["Si", 0.3333, 0.1667, 0.2213], ["Si", 0.5, 0.5, 0.2213], ["Si", 0.6667, 0.8333, 0.2213], ["Si", 0.5, 1.0, 0.2213], ["Si", 0.6667, 0.3333, 0.2213], ["Si", 0.8333, 0.6667, 0.2213], ["Si", 0.8333, 0.1667, 0.2213], ["C", 0.1667, 0.6667, 0.2351], ["C", 0.3333, 0.0, 0.2351], ["C", 0.1667, 0.1667, 0.2351], ["C", 0.3333, 0.5, 0.2351], ["C", 0.5, 0.8333, 0.2351], ["C", 0.5, 0.3333, 0.2351], ["C", 0.6667, 0.6667, 0.2351], ["C", 0.8333, 0.0, 0.2351], ["C", 0.6667, 0.1667, 0.2351], ["C", 0.8333, 0.5, 0.2351], ["C", 0.0, 0.8333, 0.2351], ["C", 0.0, 0.3333, 0.2351], ["H", 0.1667, 0.6667, 0.2587], ["H", 0.3333, 0.0, 0.2587], ["H", 0.1667, 0.1667, 0.2587], ["H", 0.3333, 0.5, 0.2587], ["H", 0.5, 0.8333, 0.2587], ["H", 0.5, 0.3333, 0.2587], ["H", 0.6667, 0.6667, 0.2587], ["H", 0.8333, 0.0, 0.2587], ["H", 0.6667, 0.1667, 0.2587], ["H", 0.8333, 0.5, 0.2587], ["H", 0.0, 0.8333, 0.2587], ["H", 0.0, 0.3333, 0.2587], ["N", 0.1713, 0.8385, 0.6406], ["O", 0.0443, 0.7547, 0.6979], ["O", 0.2134, 0.1104, 0.8407], ["N", 0.3917, 0.8919, 0.6949], ["O", 0.8424, 0.157, 0.9611], ["O", 0.4096, 0.8149, 0.8456], ["Si", 0.6426, 0.4116, 0.7295], ["N", 0.0194, 0.7199, 0.8523], ["N", 0.2426, 0.9439, 0.8778], ["N", 0.0112, 0.0283, 0.96], ["Si", 0.3094, 0.4924, 0.9481], ["N", 0.7881, 0.4536, 0.8007], ["Ti", 0.1192, 0.3256, 0.7625], ["O", 0.297, 0.9494, 0.8046], ["N", 0.6639, 0.9004, 0.6996], ["Ti", 0.7126, 0.0382, 0.7705], ["Si", 0.565, 0.9857, 0.7053], ["O", 0.5759, 0.0177, 0.7408], ["Si", 0.1524, 0.6697, 0.9492], ["Ti", 0.6229, 0.9161, 0.833], ["Ti", 0.8223, 0.2245, 0.8803], ["O", 0.3399, 0.1963, 0.639], ["O", 0.6841, 0.1722, 0.7877], ["N", 0.3218, 0.6551, 0.6415], ["O", 0.7769, 0.9525, 0.8013], ["O", 0.0198, 0.4894, 0.6394], ["N", 0.5187, 0.8894, 0.7921], ["N", 0.3722, 0.5834, 0.8119], ["O", 0.3047, 0.3619, 0.6799], ["Ti", 0.1244, 0.1584, 0.6665], ["O", 0.2988, 0.4846, 0.9127], ["O", 0.1779, 0.82, 0.9648], ["O", 0.5266, 0.4959, 0.6385], ["N", 0.1552, 0.1431, 0.9087], ["O", 0.1919, 0.4982, 0.6989], ["O", 0.8885, 0.8524, 0.7477], ["Ti", 0.9545, 0.1386, 0.9305], ["Si", 0.7633, 0.8329, 0.8891], ["Ti", 0.3245, 0.7931, 0.8856], ["O", 0.7445, 0.5843, 0.7207], ["O", 0.3531, 0.1598, 0.9658], ["O", 0.6063, 0.7566, 0.7543], ["Si", 0.6556, 0.1546, 0.652], ["O", 0.5129, 0.003, 0.9638], ["Ti", 0.8666, 0.5343, 0.8403], ["N", 0.2834, 0.6308, 0.9618], ["O", 0.9035, 0.1955, 0.7609], ["O", 0.6595, 0.1433, 0.6872], ["Ti", 0.654, 0.6806, 0.9477], ["Ti", 0.9374, 0.728, 0.7293], ["O", 0.2002, 0.0731, 0.692], ["Si", 0.2842, 0.6473, 0.8338], ["Ti", 0.662, 0.74, 0.7164], ["Ti", 0.161, 0.9239, 0.8325], ["O", 0.0008, 0.8794, 0.8083], ["O", 0.7616, 0.3625, 0.7378], ["Si", 0.8182, 0.5012, 0.9497], ["Si", 0.6359, 0.4698, 0.794], ["O", 0.0161, 0.6887, 0.7619], ["N", 0.012, 0.2863, 0.8971], ["Ti", 0.395, 0.951, 0.7729], ["Ti", 0.2003, 0.1575, 0.9479], ["O", 0.8404, 0.8159, 0.6889], ["Ti", 0.8132, 0.9503, 0.6699], ["Ti", 0.1741, 0.4897, 0.6585], ["Ti", 0.058, 0.7914, 0.8892], ["Ti", 0.3189, 0.3807, 0.8217], ["Ti", 0.3239, 0.1752, 0.7215], ["N", 0.5116, 0.3125, 0.7042], ["O", 0.7813, 0.4921, 0.9146], ["O", 0.7081, 0.5329, 0.857], ["O", 0.4708, 0.3057, 0.8899], ["N", 0.1778, 0.3258, 0.9609], ["O", 0.7123, 0.0846, 0.8498], ["O", 0.3089, 0.5259, 0.7497], ["N", 0.4745, 0.8543, 0.9089], ["O", 0.6899, 0.8504, 0.6386], ["O", 0.8031, 0.1602, 0.638], ["Si", 0.1235, 0.6404, 0.7768], ["O", 0.6924, 0.3513, 0.9647], ["O", 0.3445, 0.0691, 0.7488], ["O", 0.8624, 0.6783, 0.6387], ["O", 0.7918, 0.9736, 0.9095], ["O", 0.4863, 0.5807, 0.707], ["O", 0.2842, 0.7491, 0.7622], ["O", 0.0479, 0.4668, 0.7705], ["O", 0.9698, 0.1321, 0.6852], ["O", 0.6901, 0.8234, 0.8577], ["O", 0.9169, 0.8411, 0.8907], ["O", 0.6533, 0.3015, 0.6394], ["Ti", 0.3467, 0.8462, 0.6581], ["O", 0.2569, 0.3507, 0.8618], ["Ti", 0.6314, 0.4785, 0.892], ["Ti", 0.0101, 0.8158, 0.6612], ["N", 0.0055, 0.9929, 0.6416], ["O", 0.1567, 0.6514, 0.8122], ["O", 0.1481, 0.7008, 0.9139], ["O", 0.2394, 0.2962, 0.7314], ["N", 0.9862, 0.5286, 0.9609], ["Ti", 0.8423, 0.8305, 0.7882], ["Si", 0.314, 0.467, 0.7147], ["Si", 0.186, 0.4218, 0.8845], ["O", 0.8644, 0.3923, 0.861], ["O", 0.6506, 0.6707, 0.9054], ["O", 0.704, 0.6453, 0.7966], ["N", 0.6572, 0.8418, 0.9614], ["N", 0.4754, 0.5181, 0.961], ["N", 0.2186, 0.5787, 0.8672], ["Ti", 0.8316, 0.3452, 0.7727], ["O", 0.1482, 0.3201, 0.637], ["N", 0.1718, 0.2842, 0.795], ["Ti", 0.4571, 0.3487, 0.6646], ["O", 0.7044, 0.1609, 0.9107], ["Ti", 0.2787, 0.1548, 0.8796], ["Ti", 0.4349, 0.691, 0.775], ["Ti", 0.615, 0.9809, 0.934], ["N", 0.8027, 0.6451, 0.9627], ["N", 0.5069, 0.0065, 0.6385], ["O", 0.4911, 0.3855, 0.8143], ["O", 0.568, 0.4118, 0.7609]]}, "definitions": "The barrier for holes is the channel's valence edge less the insulator's, and that for electrons is the insulator's conduction edge less the channel's. By our own rule, the glass's valence edge passes over one filled level for every 20 anions, which in oxides usually puts it 0.2 to 0.7 eV under the highest, and with nitrogen can put it further. Its conduction edge passes over up to as many empty levels that are spread over fewer than ten atoms.", "run_times": ["r²SCAN and HSE06 on the channel's crystal (8 atoms): 8 s on 16 vCPUs (Intel Xeon).", "melt, quench and vibrations of the glass with PET-MAD, 6 runs (110 atoms): 1,357 to 1,511 s each on 4 vCPUs (Intel Xeon).", "r²SCAN relaxation of the glass in the DFT code, 6 runs (110 atoms): 198 to 431 s each on 16 vCPUs (AMD EPYC, Intel Xeon).", "levels of the glass in the DFT code, once with HSE06 and twice with dielectric-dependent PBE0, 6 runs (110 atoms): 346 to 658 s each on 16 vCPUs (AMD EPYC, Intel Xeon).", "melt and quench of the insulator on the channel with PET-MAD, 10 runs (288 atoms): 726 to 2,466 s each on 16 vCPUs (AMD EPYC, Intel Xeon).", "r²SCAN relaxation of the stack in the DFT code, 10 runs (384 atoms): 196 to 513 s each on 16 vCPUs (AMD EPYC, Intel Xeon)."]}